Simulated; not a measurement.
{"formula": "Cd7ZnTe8", "space_group": "F-43m", "property": "point defect", "of": {"defect": "Te on Zn's site"}, "method": {"name": "HSE06 supercell at one k-point, with the atoms held where r²SCAN+rVV10 left them after a search in PBEsol, and corrected for its size", "program": "VASP 6.6.1, with our DFT code for the band gap and the permittivities, and pydefect 0.10.1 for the correction", "known_error": "This sort of defect wasn't checked systematically, but donors' levels deeper than 0.1 eV were 0.3 eV from measured ones on average, and anion vacancies' 0.5 eV."}, "notes": ["Charges from +4 to −2 were calculated, in a supercell of 64 atoms whose images lie 12.9 Å apart. There, at one mean-value k-point, away from Γ, VASP relaxed 27 defect structures with PBEsol, and then, with r²SCAN+rVV10, the best at each charge that the defect held. A relaxation stops, often at its first step in the second functional, once it is predicted to gain under 4 meV more in the first or 8 meV in the second, and that gain is counted. One that runs out of steps may have up to 50 meV left. The size correction (after Kumagai and Oba) uses a static permittivity of 10.5.", "Only the nearest neighbours are listed, so longer bonds may be left out.", "The remaining notes are on the crystal's structure and ground state.", "Without spin–orbit coupling, a narrow gap in r²SCAN+rVV10 of a compound of Sb, Te, Hg or Tl can be too wide as well as too narrow.", "With spin–orbit coupling a gap in r²SCAN+rVV10 is usually too narrow, so it needn't be nearer the real one than the gap without."], "caution": "Some of these results are doubtful; see the notes after them.", "structure": {"cell": {"a": 12.924}, "sites": [["Cd", "4a", 0, 0, 0], ["Cd", "24g", 0.0015, 0.25, 0.25], ["Zn", "4b", 0.5, 0.5, 0.5], ["Te", "16e", 0.3804, 0.3804, 0.3804], ["Te", "16e", 0.8749, 0.8749, 0.8749]], "relaxed_in": "r²SCAN+rVV10", "starting_structure": "an ordered model of a disordered alloy, made by putting other elements into a structure from the Materials Project or the Crystallography Open Database and relaxing it with the learned potential PET-OMat"}, "values": {"host_band_gap_eV": 1.61, "stable_charges": [2, 1, 0, -2], "further_charges_may_be_stable": true, "transition_levels": [{"charges": "+2/+1", "above_valence_band_eV": 0.09, "below_conduction_band_eV": 1.52}, {"charges": "+1/0", "above_valence_band_eV": 0.39, "below_conduction_band_eV": 1.22}, {"charges": "0/-2", "above_valence_band_eV": 1.38, "below_conduction_band_eV": 0.23}]}, "ground_state": {"method": "r²SCAN+rVV10", "program": "our DFT code", "energy_above_hull_meV_per_atom": 7, "magnetic_order": "none"}, "notes_on_the_results": {"notes": ["VASP then ran HSE06 on five of the defect's structures and on the perfect cell, with the atoms held. Those are the states that were stable in r²SCAN or might become so, and the hybrid hasn't tested any other charge. The valence-band top is the perfect cell's highest level, moved by r²SCAN's step from its k-point to the true top, and the gap of 1.6 eV is HSE06's by our DFT code. These values leave out spin–orbit coupling, which narrows the ground state's gap by 0.26 eV.", "As the Fermi level rises through the gap, the defect's charge goes from +2 to +1, then 0, then −2. (+2/+1) lies 0.09 eV above the valence-band top and 1.52 eV below the conduction-band bottom. (+1/0) lies 0.39 eV above the valence-band top and 1.22 eV below the conduction-band bottom. (0/−2) lies 1.38 eV above the valence-band top and 0.23 eV below the conduction-band bottom. It takes more than one electron at once, but there the charge −1 lies 0.03 eV higher, so near that a negative U isn't shown.", "Counting from the valence-band top, the study from r²SCAN+rVV10's energies, in the same gap, has (+2/+1) at 0.01 eV; (+1/0) at 0.44 eV; (0/−1) at 1.21 eV; (−1/−2) at 1.28 eV.", "At a charge of +2, it has 4 Te at 2.89 to 2.99 Å, where Zn had 4 Te at 2.68 Å. At a charge of +1, with one unpaired electron and 85% of the atoms' spin on two Te, it has 4 Te at 2.96 to 3.42 Å, where Zn had 4 Te at 2.68 Å, and lies 0.7 Å off the site. At a charge of 0, it has 3 Te at 2.93 Å, where Zn had 4 Te at 2.68 Å, and lies 1.0 Å off the site. At a charge of −2, it has 2 Te at 2.93 to 3.11 Å and 2 Cd at 2.94 Å, where Zn had 4 Te at 2.68 Å, and lies 1.8 Å off the site, and one Te atom has moved 1.6 Å away from the defect's site.", "That near the valence-band top, and at so high a charge, (+2/+1) may not lie in the gap at all, given the error of the correction for the cell's size. That near the conduction-band bottom, and at so high a charge, (0/−2) may not lie in the gap at all, given the error of the correction for the cell's size.", "The remaining notes are on the crystal's structure and ground state.", "The ground state's band edges weren't searched for again with spin–orbit coupling, so its gap with that may be too wide."]}, "run_times": {"this_property": ["Our DFT code, r²SCAN single point, 2 runs (16 atoms): 9 s (16 k-points) and 15 s (4×4×4 k-mesh) on 4 vCPUs (AMD EPYC).", "Our DFT code, r²SCAN single point with band energies, 3 runs (16 atoms): from 8 s (16 k-points, bands at 2 k-points) to 26 s (16 k-points, bands at 22 k-points) on 4 vCPUs (AMD EPYC), summing to 53 s.", "Our DFT code, HSE06 single point (16 atoms, 3×3×3 k-mesh): 67 s on 16 vCPUs (AMD EPYC).", "Our DFT code, r²SCAN DFPT Γ-point phonons, permittivity and Born charges with their ground state (16 atoms, 4×4×4 k-mesh, 4×4×4 k-mesh for the density and further k-points of its own for the field's response): 3.0 min on 16 vCPUs (AMD EPYC).", "pydefect, finite-size charge corrections, 29 runs: 2 to 3 s each on 4 vCPUs, summing to 68 s.", "Its runs, timed or not, include those on the perfect crystal, and the semilocal search for the defect's structures."]}}